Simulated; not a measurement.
{"material": "amorphous Ge₄₀Se₃₉S₂₁", "nominal_atomic_percent": {"Ge": 40.0, "S": 21.0, "Se": 39.0}, "how_its_cells_were_made": "A learned potential (a NEP) cooled 6 melts of about 100 atoms (starting temperature 1200 K) at 0.7 K/ps, under 0.3 GPa, and another, PET-MAD, annealed them. VASP, in r²SCAN+rVV10 without spin, then relaxed each glass's atoms and volume at 0 K. The melts were cooled under a load, which was chosen to bring six trial glasses near their measured densities. So fast a quench leaves more disorder than a real glass has, and the composition may really crystallise or unmix.", "cell": "Number 5 of 6. One cell's values scatter about the glass's.", "atoms_in_the_cell": {"Ge": 40, "S": 21, "Se": 39}, "structure": {"method": "A learned potential's quench, last relaxed in r²SCAN+rVV10 by our DFT code.", "cubic_cell_side_angstrom": 13.992, "positions_angstrom": {"Ge": [[1.87, 1.92, 12.29], [4.83, 0.22, 12.42], [8.92, 10.83, 5.17], [13.72, 5.52, 2.34], [3.77, 2.97, 4.75], [10.59, 1.72, 11.72], [5.73, 9.18, 13.22], [11.52, 3.93, 10.65], [10.82, 12.7, 2.97], [10.21, 6.72, 8.49], [7.46, 12.27, 2.42], [2.65, 13.41, 9.15], [1.91, 12.6, 4.98], [13.17, 11.66, 7.78], [2.14, 13.96, 1.49], [5.51, 11.55, 5.33], [3.73, 9.19, 11.1], [0.29, 7.0, 12.39], [2.41, 9.91, 0.71], [11.79, 8.97, 11.17], [6.91, 2.92, 6.91], [6.82, 4.81, 2.61], [10.17, 4.93, 1.45], [7.7, 5.15, 6.09], [1.27, 4.1, 9.26], [3.42, 7.02, 7.92], [8.4, 6.99, 0.39], [10.07, 3.34, 7.77], [1.56, 7.94, 2.06], [2.25, 5.89, 4.97], [4.47, 2.02, 9.53], [9.52, 9.99, 9.21], [7.11, 8.84, 7.18], [11.94, 12.53, 10.4], [13.64, 4.94, 7.36], [12.63, 12.97, 0.42], [6.06, 1.4, 1.87], [8.31, 0.55, 13.37], [13.78, 8.8, 9.4], [0.84, 11.78, 1.4]], "S": [[3.63, 12.25, 6.39], [4.27, 0.11, 0.76], [6.39, 6.15, 0.88], [8.73, 1.65, 7.27], [11.98, 2.68, 8.6], [6.89, 6.22, 4.32], [9.15, 8.89, 6.25], [4.0, 4.94, 5.97], [5.01, 10.87, 11.93], [0.48, 3.37, 11.33], [1.18, 6.83, 6.71], [6.76, 2.11, 13.71], [3.15, 7.33, 3.54], [9.8, 7.02, 2.15], [12.91, 9.54, 7.3], [10.32, 1.27, 13.98], [5.36, 12.43, 3.28], [12.17, 4.01, 1.76], [11.26, 12.76, 8.28], [8.86, 13.85, 3.11], [4.96, 7.5, 11.94]], "Se": [[11.02, 11.24, 1.18], [4.78, 3.58, 2.35], [3.17, 9.49, 8.91], [8.09, 9.19, 13.59], [4.71, 9.43, 1.33], [2.88, 5.7, 9.94], [1.7, 9.28, 12.44], [11.12, 11.6, 5.06], [7.0, 10.02, 9.19], [5.14, 13.8, 9.33], [8.63, 0.4, 11.03], [4.12, 2.72, 11.89], [8.16, 10.1, 3.04], [7.51, 12.39, 6.3], [1.36, 5.96, 0.57], [0.09, 11.51, 10.02], [1.11, 1.97, 0.55], [12.67, 6.37, 9.15], [1.11, 10.84, 3.65], [2.25, 13.62, 11.79], [10.1, 4.86, 5.91], [0.2, 13.37, 6.48], [13.34, 7.75, 3.0], [9.56, 5.28, 13.17], [8.71, 3.39, 2.59], [6.96, 6.58, 7.88], [5.39, 9.18, 5.57], [5.61, 1.56, 5.58], [2.42, 1.99, 8.35], [10.45, 11.08, 11.56], [9.65, 7.87, 10.68], [7.41, 12.41, 0.04], [12.43, 8.27, 13.38], [0.94, 4.18, 3.92], [12.67, 0.51, 11.32], [6.04, 3.65, 9.03], [9.27, 4.61, 9.64], [12.62, 0.16, 2.65], [2.27, 0.63, 3.8]]}}, "density": {"method": "The volume that VASP's r²SCAN+rVV10 gave after the learned potential's quench.", "known_error": "It was about 4% under the measured density in 32 chalcogenide glasses and films.", "g_per_cm3": 4.04}, "thermal_conductivity": {"method": "Calculated by the harmonic theory of Allen and Feldman, in r²SCAN+rVV10 without spin, by our plane-wave PAW DFT code. That relaxed the cell's atoms again at its volume, to 0.003 eV/Å, and found its force constants by perturbation theory, at 300 eV and Γ. They were interpolated to 4×4×4 wavevectors, with the long-ranged forces of the Born charges. A mode's diffusivity sums its couplings to the others by the heat flux, and we gave that sum's delta function a Gaussian's standard deviation of 0.48 meV, which is four spacings of the lower half of the modes. The modes have Bose–Einstein statistics, and the structure is frozen at every temperature. Anharmonicity, the long free paths of sound waves, any electrons' heat and a film's interfaces are left out.", "known_error": "It usually reads low, and it failed its check on changes. For about 35 chalcogenide glasses and films at room temperature, it gave a median of about 0.75 of the measured value, and 0.6 to 1.15 for eight in ten. Most bulk selenides read about 0.7, as did Ge₂Sb₂Te₅, the best-measured film, while one laboratory's films and two Te-rich glasses mostly read high. It followed the changes among bulk Ge–Ga–Se glasses, but among like tellurides it did worse than assuming none. Other temperatures are unchecked, and many such glasses soften or crystallise below 600 K.", "at_300_k_w_per_m_k": 0.177, "along_x_y_and_z_at_300_k_w_per_m_k": [0.186, 0.153, 0.192], "by_temperature_w_per_m_k": {"100 K": 0.154, "150 K": 0.166, "200 K": 0.172, "250 K": 0.175, "300 K": 0.177, "400 K": 0.179, "500 K": 0.18, "600 K": 0.18}}, "dielectric_response": {"method": "Perturbation theory in r²SCAN+rVV10 by our DFT code, on one shifted k-point, with the ions' part from the harmonic modes at Γ. One soft mode can dominate that part in a cell.", "known_error": "These weren't checked against measurements, and defect levels in a quenched cell's gap can inflate them. In 99 chalcogenide cells the electronic constant was a median 6% above that of a method in VASP, and the static one 9%.", "electronic_dielectric_constant": 7.56, "static_dielectric_constant": 13.4, "mean_born_charges_e": {"Ge": 2.37, "S": -1.69, "Se": -1.52}}, "run_times": ["r²SCAN+rVV10 relaxation, perturbation theory with a field and Allen–Feldman sums in our DFT code (100 atoms): 893 s on 16 vCPUs (AMD EPYC)."]}